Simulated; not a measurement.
{"formula": "Y2Ni2Ag", "space_group": "P4/mbm", "property": "electric field gradients and quadrupole couplings", "method": {"name": "r²SCAN", "program": "our DFT code", "known_error": "In our tests on 74 crystals, 83 quadrupole couplings of various elements lay typically 10% from the measured ones, and within 25% four times in five, though small ones can be far off."}, "notes": ["The gradients are for atoms at rest. Vzz is the tensor's principal value of largest size. A coupling is the size of eQVzz/h, for the isotope's tabulated quadrupole moment Q (Stone, IAEA, INDC(NDS)-0833, 2021).", "The gradient at Ni is less sure than the known error says. In our repeats of gradients over 0.3 × 10²¹ V/m² that passed our other checks, our DFT code's and VASP's sizes differed by over a quarter at 17 of 48 sites of Ni and 12 of 44 of Ir, against 4% of all others."], "caution": "Some of these results are doubtful; see the notes after them.", "structure": {"cell": {"a": 7.256, "c": 3.651}, "sites": [["Y", "4g", 0.1786, 0.6786, 0], ["Ni", "4h", 0.3838, 0.8838, 0.5], ["Ag", "2b", 0, 0, 0.5]], "relaxed_in": "r²SCAN", "starting_structure": "a calculated one from the Open Quantum Materials Database"}, "values": {"sites": {"Y": {"Vzz_1e21_V_per_m2": 4.56, "asymmetry": 0.21}, "Ni": {"Vzz_1e21_V_per_m2": 4.88, "asymmetry": 0.0, "Vzz_axis": "along c", "isotope": "61Ni", "quadrupole_coupling_size_MHz": 19.1, "highest_NQR_line_MHz": 9.56}, "Ag": {"Vzz_1e21_V_per_m2": 9.47, "asymmetry": 0.0}}}, "ground_state": {"method": "r²SCAN", "program": "our DFT code", "energy_above_hull_meV_per_atom": 22, "magnetic_order": "none"}, "notes_on_the_results": {"notes": ["By Löwdin's projections, Ni's d orbitals hold 8.94 electrons, and dxy + dx²−y² − (dxz + dyz)/2 − dz² is +0.02, with z along the axis of Vzz. These counts move charge from anions to cations, so they compare only between sites with like neighbours, and to about 0.03 electron. A positive imbalance makes Vzz more positive, but uneven p orbitals, which aren't counted, often outweigh it.", "At Y and Ag, a coarser mesh of k-points may change the gradient by up to a quarter, or by 0.04 × 10²¹ V/m² where it is small.", "The remaining notes are on the crystal's structure and ground state.", "The crystal lies 22 meV per atom above another structure of this formula, one from Alexandria in space group Cmmm."]}, "run_times": {"this_property": ["Our DFT code, r²SCAN single point with electric field gradients (10 atoms, 2,106 k-points): 16 s on 16 vCPUs (Intel Xeon).", "Our DFT code, r²SCAN single point with electric field gradients (10 atoms, 980 k-points): 54 s on 4 vCPUs (Intel Xeon).", "Our DFT code, r²SCAN single point (10 atoms, 448 k-points): 40 s on 4 vCPUs (Intel Xeon).", "Together these used 11 vCPU-minutes."]}}